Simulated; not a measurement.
{"conductor": "Mo (bcc)", "boundary": "Σ5 (310)[001] symmetric tilt boundary", "disorientation_deg": 36.9, "series": ["The resistance of grain boundaries in Mo (bcc): symmetric tilt about [001]", "The resistance of grain boundaries in Mo (bcc): the misorientation of the (310) twin, on other planes through [001]", "The resistance of the Σ5 (310)[001] symmetric tilt boundary in cubic conductors"], "method": "Landauer transmission at zero bias between two semi-infinite perfect crystals, from plane-wave PAW DFT in our DFT code, in r²SCAN, PBEsol and LAK (the meta-GGA of Lebeda, Aschebrock and Kümmel), all on one structure. The junction's potential comes from a slab of 49 atoms, with about 15 Å or more of each crystal, k-points that span 38 Å or more, a Gaussian smearing of 0.1 eV and no search for lower electronic states. The program then solved that slab again with Fermi–Dirac occupations at 300 K, on k-points that it chose for an error of 1% in the resistance (595 inequivalent ones in r²SCAN, where the table of runs counts the first run's). Each crystal's potential comes from a bulk run of its own. The plane waves fade out smoothly around 450 eV in r²SCAN, 300 eV in PBEsol and 570 eV in LAK. The conductance per area, G, is averaged over the electrons' energies at 300 K, with the atoms at rest, and is summed over 1,701 inequivalent k-points in r²SCAN, which the program refined. With G₁ and G₂ the perfect crystals' ballistic conductances, the specific resistance is 1/G − (1/G₁ + 1/G₂)/2, a formula that takes the arriving electrons' directions to be randomised. 1 fΩ m² is 10⁻¹⁵ Ω m².", "structure_found_by": "The clean boundary is flat, ordered and at 0 K. 1,734 trials on interatomic potentials, ranked by the learned potential PET-MAD, proposed its forms. r²SCAN relaxed the best in a periodic bicrystal, whose boundaries are about 13 Å apart, and this is the lowest that ended soundly, or the simplest that ties with it. It was then set between two perfect crystals at r²SCAN's lattice, which were held at the offset of that bicrystal's grains, and r²SCAN relaxed the 19 Å between them again, in a slab with about 7 Å or more of each.", "tests": "On 15 ordered grain boundaries in 11 conductors, 25 Å of each crystal in the slab changed the resistance by at most 0.5%. Relaxing a region about 10 Å thicker around each of those boundaries changed its resistance by at most 2%. As a second code, SIESTA with TBtrans repeated 200 of our smaller ordered boundaries in PBEsol, on the same structures and by the same formula. Of those, 95 had a guest, and 183 were drawn at random. It gave no result on 2 more. Our DFT code's whole resistance differed from SIESTA's by a median 1.3%, and by at most 20%.", "lab_check": "This method missed its lab check. As a share of what measured polycrystals show for each boundary crossed, which is itself uncertain by up to twofold, the median resistance of clean coincidence boundaries was about 90% in Al, 20% in Cu and 20% in Ni. Against less certain measurements it was about 50% in Au and 80% in Mo. Aluminium's coherent twin resisted 9 times as much as in its one measurement, in each of two programs. Earlier studies by this method missed too, as real boundaries in bulk metals resisted more than the calculated ones.", "results": {"r²SCAN": {"specific_resistance_fOhm_m2": 0.666, "conductance_per_fOhm_m2": 0.6756, "perfect_crystal's_ballistic_conductance_per_fOhm_m2": 1.23, "percent_of_channels_reflected": 45.0, "program's_estimate_of_the_k_sum's_error_in_the_conductance_percent": 0.7}, "PBEsol": {"specific_resistance_fOhm_m2": 0.636, "conductance_per_fOhm_m2": 0.7012, "perfect_crystal's_ballistic_conductance_per_fOhm_m2": 1.27, "percent_of_channels_reflected": 44.6, "program's_estimate_of_the_k_sum's_error_in_the_conductance_percent": 0.8}, "LAK": {"specific_resistance_fOhm_m2": 0.703, "conductance_per_fOhm_m2": 0.6467, "perfect_crystal's_ballistic_conductance_per_fOhm_m2": 1.19, "percent_of_channels_reflected": 45.5, "program's_estimate_of_the_k_sum's_error_in_the_conductance_percent": 0.7}}, "range_across_methods_as_percent_of_their_mean": 10.0, "resistivity_that_one_such_boundary_across_a_line_every_10_nm_would_add_uOhm_cm": {"r²SCAN": 6.66, "PBEsol": 6.36, "LAK": 7.03}, "copper_calculated_likewise": {"boundary": "Σ5 (210)[001] symmetric tilt boundary", "specific_resistance_fOhm_m2": {"r²SCAN": 0.142, "PBEsol": 0.14, "LAK": 0.146}, "this_boundary's_over_that": {"r²SCAN": 4.7, "PBEsol": 4.5, "LAK": 4.8}}, "the_boundary": {"about": "In r²SCAN, for the clean boundary in the periodic bicrystal. A bond joins atoms within 3.8 Å. An atom is disturbed if its neighbours lie, as a root mean square, over a tenth of the shortest bond from their places in either grain.", "lattice_constants_A": [3.151, 3.151, 3.151], "energy_J_m2": 1.835, "excess_volume_A3_per_A2": 0.24, "repeat's_area_A2": 15.7, "the_boundary's_plane_is": "no mirror or glide plane", "disturbed_atoms_per_nm2": 31.9, "net_bonds_missing_per_nm2": 12.7, "shortest_distances_A": {"bicrystal": {"Mo–Mo": 2.53}, "bulk": {"Mo–Mo": 2.73}}}, "its_electrons": {"method": "r²SCAN", "percent_reflected_at_0.15_eV_below_the_Fermi_level_at_it_and_0.15_eV_above": [45, 45, 44], "least_and_most_Bader_charge_e": {"between_the_crystals": {"Mo": [-0.05, 0.03]}, "in_the_lower_crystal": {"Mo": 0.01}}}, "structure": {"repeat_in_the_plane_A": [[3.1508, 0.0, 0.0], [1.5754, 4.9818, 0.0]], "lower_crystal": {"fills_the_heights_below_A": 3.609, "vectors_A": [[3.1508, 0.0, 0.0], [-1.5754, 4.9818, 0.0], [-1.5754, 1.9927, 0.9964]], "atoms_A": [["Mo", 2.822, 1.495, 6.1]]}, "atoms_between_A": [["Mo", 1.247, 2.492, 4.106], ["Mo", 2.819, 4.482, 5.107], ["Mo", 2.817, 1.492, 6.098], ["Mo", 1.247, 3.491, 7.103], ["Mo", 1.247, 0.5, 8.098], ["Mo", 2.818, 2.485, 9.081], ["Mo", 4.387, 4.494, 10.087], ["Mo", 1.258, 1.482, 11.084], ["Mo", 2.728, 3.477, 12.003], ["Mo", 3.151, 0.538, 13.196], ["Mo", 3.574, 3.477, 14.389], ["Mo", 1.893, 1.482, 15.307], ["Mo", 1.915, 4.494, 16.304], ["Mo", 3.483, 2.485, 17.311], ["Mo", 1.904, 0.5, 18.293], ["Mo", 1.904, 3.491, 19.288], ["Mo", 3.485, 1.492, 20.293], ["Mo", 3.483, 4.482, 21.284], ["Mo", 1.904, 2.492, 22.286]], "upper_crystal": {"fills_the_heights_above_A": 22.783, "vectors_A": [[-3.1508, 0.0, 0.0], [1.5754, -4.9818, 0.0], [1.5754, -1.9927, 0.9964]], "atoms_A": [["Mo", 1.904, 3.487, 19.295]]}}, "run_times": ["r²SCAN relaxation between two leads, in our DFT code (33 atoms): 31 s on 16 vCPUs (AMD EPYC).", "r²SCAN transmission in our DFT code (49 atoms): 3,751 s on 32 vCPUs (AMD EPYC).", "PBEsol transmission in our DFT code (49 atoms): 1,985 s on 32 vCPUs (AMD EPYC).", "LAK transmission in our DFT code (49 atoms): 6,993 s on 32 vCPUs (AMD EPYC)."]}